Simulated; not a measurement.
{"formula": "Ba2AgPuO6", "space_group": "C2/m", "property": "band gap", "method": {"name": "HSE06, without phonons or spin–orbit coupling", "program": "dft", "known_error": "We have no test on such magnets, and in our tests on four magnetic dioxides of actinides HSE06 missed the measured gap by 0.3 eV on average."}, "notes": ["Whether the gap is direct is judged in the zone of the magnetic cell, which is twice as large as the crystal's primitive cell and folds its bands.", "Spin–orbit coupling, which is left out, splits a partly filled f shell, and may change this gap markedly.", "The remaining notes are on the crystal's structure and ground state.", "A partly filled 5f shell has several states in r²SCAN, and a calculation can end in one that is up to 0.1 eV per atom above the lowest, with another gap and another ranking of the magnetic orders.", "r²SCAN puts the filled 5f levels of plutonium too high and the empty ones too low, so the real gap may be much wider than r²SCAN's, as it was by 1.5 to 2 eV in our tests of three dioxides.", "r²SCAN can choose the wrong magnetic order, or give one to a crystal that really has none."], "caution": "The crystal's structure or ground state is in some doubt; see the notes after the results.", "structure": {"cell": {"a": 10.542, "b": 6.021, "c": 6.195, "beta": 125.52}, "sites": [["Ag", "2a", 0, 0, 0], ["Ba", "4i", 0.2516, 0, 0.7466], ["Pu", "2d", 0, 0.5, 0.5], ["O", "4i", 0.2729, 0, 0.1992], ["O", "8j", 0.0407, 0.2663, 0.3153]], "relaxed_in": "r²SCAN", "starting_structure": "a calculated one from the Alexandria database"}, "values": {"band_gap_eV": 2.3, "gap_type": "direct", "least_direct_gap_eV": 2.3, "band_gap_with_spin_orbit_eV": null}, "ground_state": {"method": "r²SCAN", "program": "dft", "energy_above_hull_meV_per_atom": 0, "band_gap_eV": 1.26, "band_gap_with_spin_orbit_eV": 0.9, "magnetic_order": "antiferromagnetic"}, "notes_on_the_results": {"notes": ["HSE06 with spin–orbit coupling isn't set up here for magnets. The change that the coupling makes in r²SCAN would leave a gap of 1.94 eV, but what it does to this partly filled shell there needn't hold in HSE06.", "The remaining notes are on the crystal's structure and ground state.", "The ground state's moments on plutonium are the spins alone, without the orbital moments that spin–orbit coupling brings. The real moments on plutonium, and their order, may be quite different, or they may vanish."]}, "run_times": {"this_property": ["HSE06 single point with band energies, 2 runs (20 atoms, 24 k-points, bands at 6 k-points, spin-polarised): 9.0 to 15 min each on 16 vCPUs (Intel Xeon).", "PBEsol+U single point, 2 runs (20 atoms, 8 k-points, spin-polarised): 24 to 44 s each on 4 vCPUs (Intel Xeon).", "PBEsol+U search for the lowest filling of the orbitals (20 atoms, 8 k-points, spin-polarised, light settings): 2.8 min on 4 vCPUs (Intel Xeon).", "Together these used 6.6 vCPU-hours."]}}